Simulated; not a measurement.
{"series": "On bare amorphous Al₂O₃, one Al atom takes one CF₃COO after another", "what_changes": "their number", "about": "These values are gathered from the members' own records, and the series may have further members that aren't given here. A pair of members is compared in the methods that have both. The methods disagree on it if two put it in opposite orders, each by more than any stated margin, and it's otherwise too close to tell if one is within that margin. Signs are counted likewise. A percentage is null where the mean size is within the margin. Agreement between methods doesn't show that they're right.", "quantities": [{"quantity": "the energy to take up the last ligand from its acid, in eV", "methods_and_checks": ["A model of a step in thermal atomic layer etching. Materials and reagents are varied systematically, so this pair needn't be a known or workable etch. Each value is the energy of its equation's right side less the left, so a large positive one is a very unfavourable step. What isn't in square brackets is a gas. Each gas is the one written molecule, though some would condense or form dimers, as those of Al and Ga do strongly. Plane-wave PAW DFT, with no zero-point terms. Learned potentials proposed the structures, r²SCAN+rVV10 converged them, and any other method is a single point on those. RPBE has no dispersion term, so can put a state that dispersion binds, as it does a large adsorbed molecule, far too high. This sort missed our check against whether acetylacetone etches oxide powders continuously, a little or not at all, which tests only an order. Over 9 cases, the energy of an atom's whole removal from one flat face in r²SCAN+rVV10 put 7 of 20 like pairs (35%) in the measured order, where the mark was 75% and chance gives 50%. So these energies alone don't tell which oxides an acid etches. No other acid was tested. Split afterwards, 4 of 6 pairs of one valence were right, but only 3 of the other 14. The likely reason is that these energies lack the entropy of the gas that is used up, and so favour a metal that takes more ligands. With two or more ligands on the atom, one search alone can miss a far lower form. "], "members": [{"member": "1", "note": "[surface] + CF₃COOH → [Al with 1 CF₃COO, 1 H]. Its own record lists a doubt.", "r²SCAN+rVV10": -2.89, "HSE06-D3(BJ)": -2.8, "rev-vdW-DF2": -2.56, "RPBE": -1.79, "ωB97M-V": -2.84}, {"member": "2", "note": "[Al with 1 CF₃COO, 1 H] + CF₃COOH → [Al with 2 CF₃COO, 2 H]. With 2 CF₃COO, 1 proton lies under the surface, and no way there was calculated. So that state's energy isn't that of binding on top. With 2 CF₃COO, 1 of the surface's own O has changed site. That state's energy includes this, on which the methods can differ much. Its own record lists a doubt.", "r²SCAN+rVV10": -3.12, "HSE06-D3(BJ)": -2.88, "rev-vdW-DF2": -2.93, "RPBE": -2.12, "ωB97M-V": -3.12}, {"member": "3", "note": "[Al with 2 CF₃COO, 2 H] + CF₃COOH → [Al with 3 CF₃COO, 3 H]. With 2 CF₃COO, 1 proton lies under the surface, and no way there was calculated. So that state's energy isn't that of binding on top. With 2 CF₃COO, 1 of the surface's own O has changed site. That state's energy includes this, on which the methods can differ much. With 3 CF₃COO, 1 proton lies under the surface, and no way there was calculated. So that state's energy isn't that of binding on top. With 3 CF₃COO, 1 of the surface's own O has changed site. That state's energy includes this, on which the methods can differ much. Its own record lists a doubt.", "r²SCAN+rVV10": -1.92, "HSE06-D3(BJ)": -1.73, "rev-vdW-DF2": -1.51, "RPBE": -0.38, "ωB97M-V": -1.87}], "agreement": {"margin": 0.03, "all methods but RPBE": {"on_each_member's_sign": {"agree": 3, "disagree": 0}, "on_each_pair's_order": {"agree": 3, "disagree": 0}}, "all methods": {"on_each_member's_sign": {"agree": 3, "disagree": 0}, "on_each_pair's_order": {"agree": 3, "disagree": 0}}, "HSE06-D3(BJ) against r²SCAN+rVV10": {"on_each_member's_sign": {"agree": 3, "disagree": 0}, "on_each_pair's_order": {"agree": 3, "disagree": 0}, "mean_difference": 0.173, "mean_absolute_difference_as_percent_of_the_mean_size": 6.6, "mean_absolute_difference_in_changes_between_members_as_percent_of_their_mean_size": 12.5}, "rev-vdW-DF2 against r²SCAN+rVV10": {"on_each_member's_sign": {"agree": 3, "disagree": 0}, "on_each_pair's_order": {"agree": 3, "disagree": 0}, "mean_difference": 0.31, "mean_absolute_difference_as_percent_of_the_mean_size": 11.7, "mean_absolute_difference_in_changes_between_members_as_percent_of_their_mean_size": 18.3}, "ωB97M-V against r²SCAN+rVV10": {"on_each_member's_sign": {"agree": 3, "disagree": 0}, "on_each_pair's_order": {"agree": 3, "disagree": 0}, "mean_difference": 0.0333, "mean_absolute_difference_as_percent_of_the_mean_size": 1.3, "mean_absolute_difference_in_changes_between_members_as_percent_of_their_mean_size": 4.2}, "RPBE against r²SCAN+rVV10": {"on_each_member's_sign": {"agree": 3, "disagree": 0}, "on_each_pair's_order": {"agree": 3, "disagree": 0}, "mean_difference": 1.21, "mean_absolute_difference_as_percent_of_the_mean_size": 45.9, "mean_absolute_difference_in_changes_between_members_as_percent_of_their_mean_size": 45.0}}}]}